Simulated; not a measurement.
{"formula": "Mg2ZnSeS2", "space_group": "Cmc2_1", "property": "quasiparticle band gap", "method": {"name": "G₀W₀ from r²SCAN, without phonons or spin–orbit coupling, but for the values that name the coupling", "program": "dft", "known_error": "In our tests on 44 semiconductors without heavy atoms, none an oxide, G₀W₀ from r²SCAN missed the measured band gap by 0.15 eV on average, and was more often too wide."}, "notes": ["For the gap with spin–orbit coupling, each band edge is moved as the coupling moves it in r²SCAN.", "Excitons absorb light below this gap: by some tens of meV in a covalent semiconductor, by up to several tenths of an eV in an oxide, and by 1 to 4 eV where molecular ions or separate groups, such as NO₂⁻ or VO₄³⁻, hold them.", "The DFT code gives the quasiparticle levels, and our own scripts extrapolate them in plane waves and k-points and interpolate them onto a denser mesh of k-points."], "values": {"band_gap_eV": 4.56, "gap_type": "direct", "valence_top_at": "Γ", "conduction_bottom_at": "Γ", "least_direct_gap_eV": 4.56, "numerical_error_eV": 0.06, "quasiparticle_weight_at_valence_top": 0.79, "quasiparticle_weight_at_conduction_bottom": 0.82, "gap_between_the_same_states_in_r²SCAN_eV": 3.38, "gap_between_the_same_states_with_bare_exchange_eV": 9.9, "band_gap_with_spin_orbit_eV": 4.5, "least_direct_gap_with_spin_orbit_eV": 4.5}, "structure": {"cell": {"a": 11.991, "b": 6.971, "c": 6.532}, "sites": [["Mg", "8b", 0.1706, 0.1625, 0], ["Zn", "4a", 0, 0.3251, 0.4845], ["Se", "4a", 0, 0.3421, 0.8607], ["S", "8b", 0.163, 0.1692, 0.3759]], "relaxed_in": "r²SCAN", "starting_structure": "a calculated one from the Alexandria database"}, "ground_state": {"method": "r²SCAN", "program": "dft", "energy_above_hull_meV_per_atom": 36, "band_gap_eV": 3.38, "magnetic_order": "none"}, "notes_on_the_results": {"notes": ["On 27 k-points, with the screening and the empty bands cut off at 100 eV, G₀W₀'s gap is an unconverged 4.41 eV. Extrapolating the mesh, from 12 and 27 points, changes that by +0.02 eV. Extrapolating the basis, by runs with harder PAW files and cutoffs of up to 260 eV on a coarser mesh, and by a remainder that is fitted to higher cutoffs in small cells, changes it by +0.12 eV. The numerical error is about ±0.06 eV, mostly from the basis."]}, "run_times": {"this_property": ["G₀W₀@r²SCAN quasiparticle energies with their ground state, 4 runs (12 atoms): from 9 s (4 k-points, 680 bands, 100 eV screening cutoff) to 41 s (4 k-points, 1,382 bands, 165 eV screening cutoff) on 4 vCPUs (AMD EPYC), summing to 1.7 min.", "G₀W₀@r²SCAN quasiparticle energies with their ground state, 2 runs (12 atoms): 18 s (3×3×3 k-mesh, 680 bands, 100 eV screening cutoff) and 40 s (4 k-points, 2,667 bands, 260 eV screening cutoff) on 16 vCPUs (AMD EPYC).", "r²SCAN single point with band energies (12 atoms, 36 k-points, bands at 9 k-points): 19 s on 4 vCPUs (Intel Xeon Platinum 8488C).", "r²SCAN+SOC single point with band energies (12 atoms, 36 k-points, with a search for the band edges over many further k-points): 52 s on 4 vCPUs (Intel Xeon 6975P-C).", "Together these used 27 vCPU-minutes."]}}